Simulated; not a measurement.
{"formula": "Sr2MnHfO6", "space_group": "I4/m", "property": "magnetic ground state among collinear orders", "method": {"name": "r²SCAN+U (U = 1.7 eV on Mn)", "program": "dft", "known_error": "On oxides and halides with a U in our tests, it told rightly whether a magnet has a net moment or is an antiferromagnet in 158 of 184, missed measured ordered moments by 0.3 μB on average, and gave an order to 10 of 11 that really have none. Its competing phases and elements may have used one too. Put on one zero, their energies agreed within 0.13 meV per atom in nine of ten, but about one magnetic run in fifty ended in another state."}, "notes": ["The moments are spins alone, and a site's is that within a sphere whose radius is about 0.4 of its atom's shortest bond.", "The values with spin–orbit coupling rest on a further run, with no atom moved and the spins started along c. All the others leave it out.", "In our tests on oxides, the gap in r²SCAN with a U missed measured ones by 0.5 eV on average, and was about as often too wide as too narrow."], "caution": "Some of these results are doubtful; see the notes after them.", "values": {"magnetic_order": "antiferromagnetic", "kind_of_order_is_decided_in_this_method": true, "net_moment_μB_per_formula_unit": 0.0, "site_moments_μB": {"Mn": [2.57, -2.57]}, "with_spin_orbit": {"sizes_of_spin_moments_μB": {"Mn": 2.57}}, "without_it_on_the_same_k_points": {"sizes_of_spin_moments_μB": {"Mn": 2.57}}, "list_of_orders": [{"order": "the ground state's order (spins opposed in none of the Mn–Mn pairs at 5.57 Å and all at 5.58 Å)", "energy_meV_per_magnetic_atom": -13.1}, {"order": "spins opposed in half of the Mn–Mn pairs at 5.57 Å and half at 5.58 Å", "energy_meV_per_magnetic_atom": -12.3}, {"order": "spins opposed in all of the Mn–Mn pairs at 5.57 Å and half at 5.58 Å", "energy_meV_per_magnetic_atom": -12.0}, {"order": "parallel spins", "energy_meV_per_magnetic_atom": 0}]}, "structure": {"cell": {"a": 5.566, "c": 7.919}, "sites": [["Sr", "4d", 0, 0.5, 0.25], ["Mn", "2a", 0, 0, 0], ["Hf", "2b", 0, 0, 0.5], ["O", "4e", 0, 0, 0.2404], ["O", "8h", 0.2144, 0.266, 0]], "relaxed_in": "r²SCAN+U (U = 1.7 eV on Mn)", "starting_structure": "a calculated one, made by putting other elements into a structure from the Materials Project or the Crystallography Open Database and relaxing it with the learned potential PET-OMat"}, "ground_state": {"method": "r²SCAN+U", "program": "dft", "energy_above_hull_meV_per_atom": 0}, "notes_on_the_results": {"notes": ["By their coarse meshes of k-points, the list's energies can be several meV off.", "Spins are parallel out to 5.57 Å, and opposed in all of the Mn–Mn pairs at 5.58 Å and in none at 7.87 Å. The spins form alternating (001) layers, 4.0 Å apart.", "This is the lowest state found from five collinear starts. The list's distances and energies, per Mn, are from rougher runs with fewer k-points, on the structure relaxed from parallel spins. With the full k-points, and relaxed only where that promised a gain, this state lies 12.8 meV per Mn below parallel spins. Relaxing this order promised next to no gain, so its structure is the one to which the parallel start relaxed. In rougher runs, whose k-points may differ, another magnetic order has nearly the lowest one's energy, and a gap in r²SCAN+U that is about 0.4 eV wider. The list leaves out the state without moments, which lies at +3215."]}}